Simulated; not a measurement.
{"formula": "CaSO4", "space_group": "P2_1/c", "property": "orbital make-up of the electronic states", "method": {"name": "r²SCAN, with Löwdin's projections of the states", "program": "our DFT code", "known_error": "In our tests on 61 crystals, our DFT code and VASP agreed within 0.05 eV on a centre and 1 point on a share nine times in ten, but another choice of orbitals often changes a share by 10 to 60% of itself, and typically moves a centre by 0.1 eV, or by 0.3 for an early metal's d and 0.7 for a metal's p."}, "notes": ["Our DFT code projects the states on free atoms' orbitals, made orthogonal by Löwdin's method, and our own script averages over energy, so counts and shares are approximate.", "A shell's centre is the mean energy of the middle 80% of its filled states, over all its element's atoms, and its marks are the means around their 10% and 90% points. Its count includes its share of the bonds, so a formally empty shell has one too.", "What a shell has below the lowest energy that is counted, as in the 2s bands of N, O and F, is left out, so its count can be short.", "Energies are from the valence-band top, and states are counted down to −12 eV. A shell may have gaps between its marks, so its centre is a mean and needn't be a level. Weight in a distant band can pull a mark far out, and the centre too.", "The shares of the highest filled and the lowest empty state are means over any states that are degenerate with them. Those within 0.3 eV can differ, since a flatter band nearby can outweigh that state.", "The empty d shell of Ca is projected on for the shares, and not for the counts.", "The d shell of Ca is wide enough to take in part of the neighbours' states, so its weight in the filled states can be too high.", "The remaining notes are on the crystal's structure and ground state.", "A real form can lie above another if it is made at high pressure or temperature. DFT can also misrank two forms, as r²SCAN puts rutile above anatase, and hcp Co above bcc.", "The gap in r²SCAN is typically 20 to 30% too narrow, by our tests."], "caution": "Some of these results are doubtful; see the notes after them.", "values": {"filled_shells": {"S 3p": {"electrons_per_atom": 1.2, "centre_eV": -6.13, "lower_mark_eV": -6.6, "upper_mark_eV": -4.3}, "O 2p": {"electrons_per_atom": 5.0, "centre_eV": -2.82, "lower_mark_eV": -6.6, "upper_mark_eV": -0.4}}, "shares_within_0.3_eV_of_the_valence_band_top_percent": {"O 2p": 98, "Ca 3d": 1, "the rest": 1}, "shares_within_0.3_eV_of_the_conduction_band_bottom_percent": {"O 2p": 5, "Ca 3d": 4, "the rest": 90}, "shares_of_the_highest_filled_state_percent": {"O 2p": 99, "Ca 3d": 1, "the rest": 1}, "shares_of_the_lowest_empty_state_percent": {"O 2p": 4, "Ca 3d": 2, "the rest": 94}}, "structure": {"cell": {"a": 6.357, "b": 6.893, "c": 8.092, "beta": 126.53}, "sites": [["Ca", "4e", 0.1847, 0.1555, 0.2809], ["S", "4e", 0.3104, 0.662, 0.1965], ["O", "4e", 0.1306, 0.6678, 0.6205], ["O", "4e", 0.1944, 0.5096, 0.2481], ["O", "4e", 0.3329, 0.6011, 0.0324], ["O", "4e", 0.4214, 0.2096, 0.1253]], "relaxed_in": "r²SCAN", "starting_structure": "a calculated one from the Materials Project"}, "ground_state": {"method": "r²SCAN", "program": "our DFT code", "energy_above_hull_meV_per_atom": 14, "magnetic_order": "none"}, "notes_on_the_results": {"notes": ["The rest of the states lies in shells that aren't named, such as most elements' outer s, or in no orbital, as between the atoms. At the conduction-band bottom it is so large that the named shells are a poor description. Most metals' empty p shells aren't projected on, so their neighbours' counts and shares take in part of that weight.", "The remaining notes are on the crystal's structure and ground state.", "The crystal lies 14 meV per atom above another structure of this formula, a measured one (COD 9017811) in space group Cmcm."]}, "run_times": {"this_property": ["Our DFT code, r²SCAN single point with density of states, 2 runs (24 atoms, 4×4×4 k-mesh, 648-point k-mesh for the density of states): 36 to 37 s each on 16 vCPUs (AMD EPYC).", "Of these, the runs added for the analysis of the shells (methods run: r²SCAN) used 9.6 vCPU-minutes.", "Of these, the runs added for the analysis of the band edges (methods run: r²SCAN) used 9.9 vCPU-minutes.", "A calculation may also rest on runs that weren't added for it."]}}